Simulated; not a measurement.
{"formula": "CuF", "space_group": "I4_1/amd", "property": "relaxed structure and formation energy", "method": {"name": "r²SCAN", "program": "dft", "known_error": "On oxides and halides in our tests, it missed measured formation enthalpies by 0.07 eV per atom and volumes by 1% on average. Its competing phases and elements may have used any of our builds. Put on one zero, their energies agreed within 0.13 meV per atom in nine of ten, but about one magnetic run in fifty ended in another state."}, "notes": ["The hull is built from a list of measured and predicted phases of these elements, in the same method. Most of those were relaxed by a learned potential and then loosely by DFT, which in a few left the potential's cell as it was.", "In our tests the cohesive energies of 22 transition metals missed by 0.4 eV per atom on average, and a compound carries its elements' errors in proportion.", "The formation energy is relative to fcc Cu and F₂ molecules.", "r²SCAN puts Cu's and Ag's filled d levels too high, so such a compound's gap is typically 1 to 2 eV too narrow, and can close."], "structure": {"origin_choice": 2, "cell": {"a": 5.41, "c": 7.54}, "sites": [["Cu", "8c", 0, 0, 0], ["F", "8e", 0, 0.25, 0.1669]], "relaxed_in": "r²SCAN", "before_relaxation": {"source": "a calculated one from the Open Quantum Materials Database", "space_group": "I4_1/amd", "origin_choice": 2, "cell": {"a": 5.199, "c": 7.375}, "sites": [["Cu", "8c", 0, 0, 0], ["F", "8e", 0, 0.25, 0.1844]]}}, "values": {"formation_energy_eV_per_atom": -1.13, "energy_above_hull_meV_per_atom": 244, "cohesive_energy_eV_per_atom": 3.52, "band_gap_eV": 1.32, "gap_is_direct": true, "least_direct_gap_eV": 1.32, "density_g_per_cm3": 4.97, "volume_Å3_per_atom": 13.79, "magnetic_order": "none", "dimensions_of_bonding": 3, "is_polar": false, "nearest_neighbours_Å": {"Cu–F": 1.85}, "neighbours": {"Cu": "2 F at 1.85 Å (180° apart) and 6 Cu (4 at 2.69 and 2 at 2.71 Å)", "F": "2 Cu at 1.85 Å (94° apart)"}, "lowest_mixture_of_other_formulas": [{"formula": "CuF2", "space_group": "P2_1/c", "share_of_atoms": 0.75, "formation_energy_eV_per_atom": -1.833, "structure_is_from": "the Materials Project"}, {"formula": "Cu", "share_of_atoms": 0.25}], "energy_above_that_mixture_meV_per_atom": 244}, "notes_on_the_results": {"notes": ["DFT reaches this structure both by itself and after a learned potential has taken the relaxation's first steps. No distortion of lower symmetry was looked for, except any that an order of spins or orbitals brings, so the crystal may be unstable against one.", "Another structure of this formula, one from the Materials Project in space group F-43m, lies 200 meV per atom above the crystal.", "No moments survive from a start with parallel spins.", "The band gap is direct, at Γ."]}, "run_times": {"relaxation_and_ground_state": ["The learned potential PET-MAD, first guess at the structure, which DFT may not use (8 atoms): 10 s on 4 vCPUs (AMD EPYC).", "r²SCAN single point, 3 runs (8 atoms): from 9 s (75 k-points, spin-polarised) to 10 s (5×5×5 k-mesh, spin-polarised) on 4 vCPUs (Intel Xeon), summing to 28 s.", "r²SCAN relaxation, 2 runs (8 atoms, 75 k-points): 10 s (6 steps) and 11 s (7 steps) on 4 vCPUs (Intel Xeon).", "r²SCAN single point with band energies, 2 runs (8 atoms, 75 k-points): 6 s (bands at 4 k-points) and 11 s (bands at 59 k-points) on 4 vCPUs (Intel Xeon).", "Together these used 5.1 vCPU-minutes."]}}